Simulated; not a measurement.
{"formula": "TlAgThCl6", "space_group": "P-31c", "property": "refractive index and optical absorption", "method": {"name": "r²SCAN with spin–orbit coupling, by independent particles, with the shift that would give HSE06's gap without the coupling, and without excitons, local fields or phonons", "program": "dft", "known_error": "In our tests it missed 15 measured gaps of compounds of Tl, Pb or Bi by 0.4 eV on average, mostly too low, and eight refractive indices were 4% too high."}, "notes": ["Each transition is smeared by 0.1 eV, which limits how well an onset is placed.", "In our tests on five halides of Tl or Pb, HSE06's gap with the coupling was 0.4 to 1.0 eV narrower than the measured one.", "The remaining notes are on the crystal's structure and ground state.", "r²SCAN+rVV10 puts Cu's and Ag's filled d levels too high, so such a compound's gap is typically 1 to 2 eV too narrow, and can close.", "With spin–orbit coupling a gap in r²SCAN+rVV10 is usually too narrow, so it needn't be nearer the real one than the gap without."], "values": {"refractive_index_at_long_wavelengths": 1.79, "electronic_permittivity": 3.21, "refractive_index_at_589_nm": 1.83, "refractive_index_at_589_nm_by_polarisation": {"across c": 1.83, "along c": 1.82}, "birefringence_at_long_wavelengths": 0.002, "birefringence_at_589_nm": 0.002, "abbe_number": 33, "onset_of_direct_absorption_at_1_per_μm_eV": 4.87, "onset_above_band_gap_eV": 0.23, "onset_of_direct_absorption_at_10_per_μm_eV": 5.24, "direct_absorption_at_589_nm_per_μm": 0, "efficiency_of_an_ideal_solar_cell_0.5_μm_thick_by_direct_absorption_percent": 0.0}, "structure": {"cell": {"a": 6.956, "c": 13.675}, "sites": [["Tl", "2b", 0, 0, 0], ["Ag", "2c", "1/3", "2/3", 0.25], ["Th", "2d", "2/3", "1/3", 0.25], ["Cl", "12i", 0.0053, 0.368, 0.6346]], "relaxed_in": "r²SCAN+rVV10", "starting_structure": "a calculated one from the Alexandria database"}, "ground_state": {"method": "r²SCAN+rVV10", "program": "dft", "energy_above_hull_meV_per_atom": 72, "magnetic_order": "none"}, "notes_on_the_results": {"notes": ["Every transition is moved up by 1.28 eV, which without the coupling would make the least direct gap 4.99 eV, as in HSE06. The coupling narrows r²SCAN's least direct gap by 0.16 eV, to 3.55 eV, which the shift makes 4.83 eV. It narrows r²SCAN's band gap by 0.16 eV, and the same change turns the 4.79 eV in HSE06 into 4.64 eV.", "The polarisations' onsets lie close together: their spread, from where one reaches 1 per μm to where all do, is 0.03 eV.", "Up to 12 eV, the mean ε₂, smoothed by 0.1 eV, has peaks of 4.3 at 7.7 eV and 3.7 at 11.2 eV.", "Without the coupling, by the same functional and shift, absorption would reach 1 per μm at 5.07 eV, which is 0.28 eV above its band gap of 4.79 eV; the index at 589 nm would be 1.82; the Abbe number would be 33.6; a film's efficiency would be 0.0%."]}, "run_times": {"this_property": ["r²SCAN single point, 2 runs (18 atoms): 10 s (32 k-points) and 15 s (75 k-points) on 4 vCPUs (AMD EPYC).", "r²SCAN single point with band energies (18 atoms, 32 k-points, bands at 29 k-points): 18 s on 16 vCPUs (Intel Xeon).", "r²SCAN single point with band energies (18 atoms, 32 k-points, bands at 10 k-points): 9 s on 4 vCPUs (AMD EPYC).", "HSE06 single point with band energies (18 atoms, 12 k-points, bands at 3 k-points): 16 s on 16 vCPUs (AMD EPYC).", "r²SCAN+SOC single point with band energies (18 atoms, 32 k-points, with a search for the band edges over many further k-points): 12 s on 16 vCPUs (AMD EPYC).", "r²SCAN+SOC single point with independent-particle optics (18 atoms, 48 k-points, 1,296-point k-mesh for the optics, 420 bands): 6.5 min on 16 vCPUs (AMD EPYC).", "r²SCAN single point with independent-particle optics (18 atoms, 48 k-points, 1,296-point k-mesh for the optics, 210 bands): 47 s on 16 vCPUs (AMD EPYC).", "r²SCAN single point with independent-particle optics (18 atoms, 32 k-points, 210 bands, k·p interpolation between the k-points): 2.1 min on 4 vCPUs (AMD EPYC).", "Together these used 2.3 vCPU-hours."]}}